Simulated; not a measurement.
{"step": "SiH3CH3* → CH3* + SiH3*", "covered_by": "F*, 21 in the cell, or 16.9 a nm²", "face": "tetragonal MoSi₂(112)", "about": "Part of a network of reactions for the thermal atomic layer deposition of MoSi2 on itself. The slab was cut from the crystal at rev-vdW-DF2's lattice (a = 3.215, c = 7.867 Å), and is 8.3 Å thick, with its lowest 57% of atoms held and Si outermost. In rev-vdW-DF2 it had the lowest surface energy of 19 endings of 9 low-index faces that aren't polar, each in its smallest cell, at chemical potentials midway between those of the film's equilibria with its two neighbouring solids. In rev-vdW-DF2's tests of this slab with Cl, CO and an adatom, a finer k-mesh than the energies' moved an energy of adsorption by up to 0.02 eV (1.8%), a wider cell (where the site was the same) by 0.03 eV (2.3%), and more held layers by 0.09 eV (7.4%), where the percentages are of those energies' mean size. Its outer atoms shift off their symmetric places, in patterns that lie within 0.02 eV a cell of one another. The film is taken to be this form of the crystal, though it may grow in another, or be amorphous.", "method": "Plane-wave PAW DFT in our DFT code. rev-vdW-DF2 made the structures and vibrations, from starts that learned potentials proposed, and r²SCAN+rVV10, optB88-vdW and RPBE are single points on those structures. optB88-vdW is close kin to rev-vdW-DF2, so their agreement shows little. RPBE has no dispersion, so it binds large fragments too weakly, to the slab and to each other. A star marks what is adsorbed. Energies are electronic, with no zero-point energy unless they say so. PET-MAD ran with D3 dispersion. The slab is Mo24Si60, with its lowest 48 atoms held, in a cell of 1.24 nm² by 27.5 Å, with a dipole correction. Its k-mesh is 2×2 shifted for structures and 3×3 for energies, which are extrapolated from a Gaussian smearing of 0.2 eV. Each energy had a search for lower electronic states. rev-vdW-DF2's also tested for a magnet, and the other methods have spin only where it found one. In a bond or a structure the slab's atoms are marked (s) and the layer's (l), and z is from the slab's highest atom under the layer alone. Atoms count as bonded within 1.22 times the sum of their covalent radii plus 0.1 Å, and hollows of different stacking aren't told apart. Wavenumbers are with the slab held still, so by the reduced mass the stretch of a bond to one of its atoms is too low, by up to about half where that atom is much the lighter. The layer is held still too, so the stretch of a heavy atom's bond to one of its light atoms can be several times too low. The layer's copies are spectators, and whatever the equation names is added to them. Every structure has that same count, which stay whole on the slab but are arranged anew, and its energy is taken against the layer alone, as its own search arranged it, which needn't be the lowest way. What is added can squeeze the spectators into the rest of a small cell, which can cost more than on a wide face at this coverage. Only a metal atom that is added, bare or in a complex, may bond to spectators, and not if one of its ligands is their like. Any other bond to one counts as another species, and so as another step. Whether such a layer would form, or last at a process's temperature, isn't tested here. Each reactant and product is at its lowest found, in a cell of its own with the whole layer. But SiH3CH3* was sought by landing the free molecule, so a lower form may lie behind a barrier. A path may pass through such a form, and the values still count from the given one.", "the_layer_alone_in_rev-vdW-DF2": {"copies_by_their_bonds": {"F to 1 Si": 11, "F to 2 Si": 6, "F to 1 Mo and 1 Si": 4}, "it_rebuilds_the_face": "It moves atoms of the slab by up to about 1.4 Å."}, "search": "The learned potential PET-MAD began 18 scans and 40 guesses with the bonds half made, tried tops in 112 further arrangements of the spectators, and refined the lowest. A further search put DFT's top on the clean face among the spectators. DFT tried only the lowest few paths, and a lower one may exist. Moves between sites, of the spectators too, are taken to be faster than the step.", "known_errors": ["Against 15 barriers of small molecules on Ru, Rh, Ir and NiAl, derived from measurements (three are those of functionals that match molecular beams, one of them RPBE), the mean absolute error was 0.41 eV (46% of the mean size) in rev-vdW-DF2, 0.50 (55%) in r²SCAN+rVV10, 0.35 (39%) in optB88-vdW and 0.16 (18%) in RPBE. On average rev-vdW-DF2 put the 7 from the gas 0.56 eV (77%) too low, the 5 splittings on the surface 0.29 eV (31%) too low and the 3 recombinations 0.28 eV (22%) too high. In rev-vdW-DF2, 29 differences between them of over 0.2 eV (0.87 on average) were 58% off, and 86% had the right sign. So rev-vdW-DF2 missed our pass mark (0.2 eV and 25%, with differences under 50% off and 85% right in sign). RPBE met it. Trends between faces are barely tested. No measured case had a halogen, a precursor or a large ligand, or was on Mo or a silicide.", "That check is of clean faces. Among spectators only two values were checked, water's binding among O on Ru and CO's barrier to burning among O on Rh (with 0.44 of a layer, against the measured 0.5), and the mean absolute error was 0.18 eV (20% of the mean size) in rev-vdW-DF2, 0.33 (37%) in r²SCAN+rVV10, 0.18 (21%) in optB88-vdW and 0.27 (30%) in RPBE. These are too few for a pass.", "A lower arrangement may exist. A fragment that is no step's reactant has seldom had such a start.", "Of 161 random states and tops on covered faces, a search twice as long from another seed found one lower by over 0.1 eV for 29 (18%), by 1.12 eV at most, and only a higher one for 25. It found one for 1 of the 2 that had none.", "In 14 random cases with no spin in the narrower cells, VASP's r²SCAN+rVV10 gave the saddles' heights over their two ends within 0.008 eV of this program's on average (1.0% of their mean size), and 0.04 eV at worst."], "outcome": "The top is a saddle that was converged on DFT's forces, with a negative curvature along its mode. DFT relaxations from its two sides gave the structures before and after it. Those could stop at 0.05 eV/Å, so either may be a shelf and no true minimum.", "top_above_the_reactants_eV": {"covered": {"rev-vdW-DF2": 3.51, "r²SCAN+rVV10": 3.56, "optB88-vdW": 3.43, "RPBE": 4.45, "range": "1.02 eV, 27% of their mean size (0.13 eV without RPBE)"}, "clean": {"rev-vdW-DF2": 1.24, "r²SCAN+rVV10": 1.25, "optB88-vdW": 1.35, "RPBE": 1.48}}, "top_above_the_free_molecule_eV": {"covered": {"rev-vdW-DF2": 3.28, "r²SCAN+rVV10": 3.31, "optB88-vdW": 3.09, "RPBE": 4.55, "range": "1.46 eV, 41% of their mean size (0.22 eV without RPBE)", "signs": "agree"}, "clean": {"rev-vdW-DF2": 0.93, "r²SCAN+rVV10": 0.93, "optB88-vdW": 0.97, "RPBE": 1.62}}, "top_above_the_products_eV": {"covered": {"rev-vdW-DF2": 2.41, "r²SCAN+rVV10": 2.79, "optB88-vdW": 2.52, "RPBE": 2.44, "range": "0.38 eV, 15% of their mean size (0.38 eV without RPBE)"}, "clean": {"rev-vdW-DF2": 2.34, "r²SCAN+rVV10": 2.49, "optB88-vdW": 2.43, "RPBE": 2.56}}, "reaction_energy_eV": {"covered": {"rev-vdW-DF2": 1.1, "r²SCAN+rVV10": 0.77, "optB88-vdW": 0.91, "RPBE": 2.01, "range": "1.24 eV, 104% of their mean size (0.33 eV without RPBE)", "signs": "agree"}, "clean": {"rev-vdW-DF2": -1.09, "r²SCAN+rVV10": -1.25, "optB88-vdW": -1.08, "RPBE": -1.08}}, "rise_of_the_top_from_the_clean_face_eV": {"rev-vdW-DF2": 2.35, "r²SCAN+rVV10": 2.38, "optB88-vdW": 2.12, "RPBE": 2.94, "range": "0.82 eV, 34% of their mean size (0.26 eV without RPBE)", "signs": "agree"}, "rates": {"about": "By transition-state theory, at kT/h over the highest in free energy of the top and the two sides, with no tunnelling, diffusion or count of equivalent paths. Where two fragments meet, a constant is per site, and is to be multiplied by both coverages. The adsorbate's atoms vibrate harmonically on a rigid slab, with imaginary modes and those under 50 cm⁻¹ raised to that, which understates the entropy of what is loosely bound. They leave out the layer's own vibrations and the entropy of its arrangements.", "°C": [200, 300, 400], "forward": {"rev-vdW-DF2_zero_point_change_to_the_top_eV": 0.0, "rev-vdW-DF2_prefactor_over_the_top_at_300_°C_per_s": "3.1e+10", "log10_rate_constant_per_s": {"rev-vdW-DF2": [-26.9, -20.4, -15.8], "r²SCAN+rVV10": [-27.4, -20.8, -16.2], "optB88-vdW": [-26.0, -19.7, -15.2], "RPBE": [-36.9, -28.7, -22.9], "range": [10.9, 9.0, 7.7], "range_without_RPBE": [1.4, 1.1, 1.0]}}, "backward": {"rev-vdW-DF2_zero_point_change_to_the_top_eV": -0.02, "rev-vdW-DF2_prefactor_over_the_top_at_300_°C_per_s": "3.5e+12", "log10_rate_constant_per_s": {"rev-vdW-DF2": [-13.0, -8.6, -5.4], "r²SCAN+rVV10": [-17.0, -11.9, -8.2], "optB88-vdW": [-14.1, -9.5, -6.2], "RPBE": [-13.3, -8.8, -5.6], "range": [4.0, 3.3, 2.8], "range_without_RPBE": [4.0, 3.3, 2.8]}}, "from_the_gas": {"about": "Of an ideal gas that is trapped at every collision, and then either leaves or takes this step, on 15 sites a nm². It assumes a free way to where the path begins, which may be a ready hole in the layer, so the real chance may be orders of magnitude lower.", "collisions_per_site_and_s_at_10_Pa": [12000.0, 11000.0, 10000.0], "log10_chance_per_collision_if_the_way_in_is_free": {"rev-vdW-DF2": [-39.7, -33.5, -29.0], "r²SCAN+rVV10": [-40.1, -33.7, -29.3], "optB88-vdW": [-37.7, -31.8, -27.6], "RPBE": [-53.3, -44.6, -38.5], "range": [15.6, 12.8, 10.9], "range_without_RPBE": [2.4, 1.9, 1.7]}}}, "in_rev-vdW-DF2": {"apart": {"SiH3CH3*": "it lies clear of the slab", "CH3*": "C to 1 Si", "SiH3*": "Si to 1 Si"}, "along_the_path": {"before": {"eV_against_the_top_on_the_structures_mesh": -0.28, "parting_C1–Si5_Å": 2.01, "bonded": "C to 1 Si; Si to 1 Si"}, "top": {"eV_against_the_top_on_the_structures_mesh": 0.0, "parting_C1–Si5_Å": 2.4, "bonded": "C to 1 Si; Si to 1 Si"}, "after": {"eV_against_the_top_on_the_structures_mesh": -0.9, "parting_C1–Si5_Å": 3.22, "bonded": "C to 1 Si; Si to 1 Si"}}, "at_the_top": {"bonds_to_the_slab_Å": {"C1–Si(s)": [1.95], "Si5–Si(s)": [2.78]}, "own_bonds_Å": {"C1–H2": 1.09, "C1–H3": 1.1, "C1–H4": 1.11, "C1–Si5": 2.4, "Si5–H6": 1.48, "Si5–H7": 1.48, "Si5–H8": 1.47}, "bader_charge_e": 0.05, "bader_charges_e": {"C1": -0.83, "H2": 0.11, "H3": 0.06, "H4": 0.16, "Si5": 2.36, "H6": -0.6, "H7": -0.62, "H8": -0.59}, "work_function_eV": {"the_layer_alone": 6.63, "with_it": 5.43}, "wavenumbers_cm-1": "240i 99 121 144 199 284 366 454 481 577 673 787 819 883 959 1233 1358 1395 2193 2228 2276 2857 2944 3099", "to_the_nearest_spectators_Å": ["H4–F(l) 2.17", "H6–F(l) 2.22", "H4–F(l) 2.47"], "structure_Å": "C1 0.00 0.00 1.79; H2 -0.88 -0.53 2.15; H3 0.78 0.14 2.56; H4 -0.31 1.05 1.60; Si5 1.33 -1.99 1.90; H6 1.37 -3.14 0.97; H7 0.40 -2.29 3.01; H8 2.60 -1.37 2.33; Si(s) 0.44 -0.26 -0.09; F(l) -1.76 2.66 1.52; F(l) 1.57 -5.04 -0.16; F(l) -0.82 2.03 -0.61"}}, "notes": ["The two faces' tops are bound in unlike ways, so their difference includes a change of path.", "In RPBE the reactant lies above the free molecule at this structure, so barriers and rates from that state mean little there."], "doubts": ["Some of these results are doubtful; see the notes after them."], "notes_on_the_results": {"doubts": ["SiH3CH3*, with the layer, moves an atom of the slab by about 1.39 Å, so it doesn't simply lie on the face as that was cut.", "CH3*, with the layer, moves an atom of the slab by about 1.48 Å, so it doesn't simply lie on the face as that was cut.", "SiH3*, with the layer, moves an atom of the slab by about 1.49 Å, so it doesn't simply lie on the face as that was cut.", "The top, with the layer, moves an atom of the slab by about 1.54 Å, so it doesn't simply lie on the face as that was cut.", "The clean face's top moves distant atoms of the slab by up to 0.45 Å, so its energy may include a change of the face itself."]}, "run_times": ["a search for a fragment's layers with the learned potential PET-MAD (113 atoms): 2,383 s on 16 vCPUs (AMD EPYC).", "anneals by molecular dynamics, and relaxations with a learned potential, and not DFT (105 atoms): 128 s on one shared H100.", "relaxations with a learned potential, and not DFT (105 atoms): 2 s on one shared H100.", "rev-vdW-DF2 relaxation of a slab in our DFT code, 5 runs (105 atoms): 60 to 146 s each on 16 vCPUs (AMD EPYC).", "rev-vdW-DF2 single point on a slab in our DFT code, with a search for lower electronic states, 4 runs (105 to 113 atoms): 61 to 488 s each on 16 vCPUs (AMD EPYC, Intel Xeon).", "a search for a fragment's poses with the learned potential PET-MAD (92 atoms): 334 s on 16 vCPUs (AMD EPYC).", "a search for a step's saddles with the learned potential PET-MAD, 3 runs (92 to 113 atoms): 1,427 to 2,415 s each on 16 vCPUs (AMD EPYC).", "a search for a fragment's poses among spectators with the learned potential PET-MAD (113 atoms): 1,614 s on 16 vCPUs (AMD EPYC).", "rev-vdW-DF2 search for a saddle and its ends in our DFT code, with the learned potential PET-MAD choosing the steps (113 atoms): 619 s on 16 vCPUs (AMD EPYC).", "r²SCAN+rVV10 single point on a slab in our DFT code, with a search for lower electronic states, 2 runs (105 to 113 atoms): 158 to 171 s each on 16 vCPUs (AMD EPYC).", "optB88-vdW single point on a slab in our DFT code, with a search for lower electronic states, 2 runs (105 to 113 atoms): 97 to 263 s each on 16 vCPUs (Intel Xeon).", "RPBE single point on a slab in our DFT code, with a search for lower electronic states, 2 runs (105 to 113 atoms): 36 to 61 s each on 16 vCPUs (AMD EPYC, Intel Xeon).", "rev-vdW-DF2 force constants of an adsorbate by finite differences in our DFT code, 2 runs (113 atoms): 681 to 1,280 s each on 16 vCPUs (Intel Xeon)."]}